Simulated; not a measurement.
{"formula": "Gd5Mo2O12", "space_group": "P1", "property": "infrared spectrum", "method": {"name": "r²SCAN+U (U = 2.7 eV on Mo), from the harmonic vibrations at Γ and the Born charges, with those charges from Berry phases, and with the electronic permittivity in HSE06", "program": "dft", "known_error": "In our tests of r²SCAN on 200 measured infrared and Raman lines of 41 crystals, half of the frequencies were within 1.6% and nine in ten within 7%, soft ones worst, but no intensity was compared with a measurement; none of those tests was on a magnet."}, "notes": ["In our tests HSE06's electronic permittivity was 5% below the measured one in MnO, and 7 to 25% below PBEsol+U's in four oxides.", "By symmetry, the optical modes are 54A, seen in both Raman and infrared spectra.", "Only a few kinds of bond are examined in naming a mode's motion, so it may also stretch others.", "The lines are at their harmonic, transverse frequencies. Stability away from Γ wasn't calculated. Intensities are areas, averaged over directions and for a mole of the formula as it's written. A relative one has the largest as 100. Only the main shares of the kinetic energy are given.", "The remaining notes are on the crystal's structure and ground state.", "The gap in r²SCAN+U may be too narrow, but a U on Mo or W can also open a gap in a crystal that is really a metal.", "r²SCAN+U can choose the wrong magnetic order, or give one to a crystal that really has none.", "With a U, an order of the d orbitals can distort a crystal far more than it really does."], "caution": "The crystal's structure or ground state is in some doubt; see the notes after the results.", "values": {"infrared_active_lines": 54, "strongest_line_cm-1": 284, "its_intensity_km_per_mol": 2737, "total_intensity_km_per_mol": 18026, "highest_polar_longitudinal_frequency_cm-1": 768, "lines": [{"frequency_cm-1": 84, "symmetry": "A", "relative_intensity": 0, "raman_active": true, "kinetic_energy": "Mo 51%, Gd 36%"}, {"frequency_cm-1": 94, "symmetry": "A", "relative_intensity": 0, "raman_active": true, "kinetic_energy": "Gd 76%, Mo 18%"}, {"frequency_cm-1": 104, "symmetry": "A", "relative_intensity": 0, "raman_active": true, "kinetic_energy": "Gd 97%"}, {"frequency_cm-1": 106, "symmetry": "A", "relative_intensity": 0, "raman_active": true, "kinetic_energy": "Gd 89%"}, {"frequency_cm-1": 116, "symmetry": "A", "relative_intensity": 0, "raman_active": true, "kinetic_energy": "Gd 94%"}, {"frequency_cm-1": 119, "symmetry": "A", "relative_intensity": 2, "raman_active": true, "kinetic_energy": "Gd 82%"}, {"frequency_cm-1": 129, "symmetry": "A", "relative_intensity": 0, "raman_active": true, "kinetic_energy": "Gd 97%"}, {"frequency_cm-1": 133, "symmetry": "A", "relative_intensity": 1, "raman_active": true, "kinetic_energy": "Gd 87%"}, {"frequency_cm-1": 136, "symmetry": "A", "relative_intensity": 0, "raman_active": true, "kinetic_energy": "Gd 95%"}, {"frequency_cm-1": 139, "symmetry": "A", "relative_intensity": 0, "raman_active": true, "kinetic_energy": "Gd 89%"}, {"frequency_cm-1": 162, "symmetry": "A", "relative_intensity": 2, "raman_active": true, "kinetic_energy": "Gd 74%, Mo 18%"}, {"frequency_cm-1": 168, "symmetry": "A", "relative_intensity": 3, "raman_active": true, "kinetic_energy": "Gd 49%, O 38%"}, {"frequency_cm-1": 172, "symmetry": "A", "relative_intensity": 0, "raman_active": true, "kinetic_energy": "Gd 66%, O 26%"}, {"frequency_cm-1": 181, "symmetry": "A", "relative_intensity": 5, "raman_active": true, "kinetic_energy": "Mo 65%, Gd 18%, O 17%"}, {"frequency_cm-1": 184, "symmetry": "A", "relative_intensity": 20, "raman_active": true, "kinetic_energy": "Gd 55%, O 24%, Mo 21%"}, {"frequency_cm-1": 204, "symmetry": "A", "relative_intensity": 5, "raman_active": true, "kinetic_energy": "O 65%, Gd 28%"}, {"frequency_cm-1": 207, "symmetry": "A", "relative_intensity": 25, "raman_active": true, "kinetic_energy": "Gd 56%, O 28%, Mo 17%"}, {"frequency_cm-1": 223, "symmetry": "A", "relative_intensity": 4, "raman_active": true, "kinetic_energy": "O 51%, Mo 36%"}, {"frequency_cm-1": 231, "symmetry": "A", "relative_intensity": 0, "raman_active": true, "kinetic_energy": "Mo 56%, Gd 24%, O 21%"}, {"frequency_cm-1": 246, "symmetry": "A", "relative_intensity": 14, "raman_active": true, "kinetic_energy": "O 66%, Mo 22%"}, {"frequency_cm-1": 274, "symmetry": "A", "relative_intensity": 9, "raman_active": true, "kinetic_energy": "O 88%"}, {"frequency_cm-1": 279, "symmetry": "A", "relative_intensity": 9, "raman_active": true, "kinetic_energy": "O 81%"}, {"frequency_cm-1": 284, "symmetry": "A", "relative_intensity": 100, "raman_active": true, "kinetic_energy": "O 78%"}, {"frequency_cm-1": 294, "symmetry": "A", "relative_intensity": 4, "raman_active": true, "kinetic_energy": "O 89%"}, {"frequency_cm-1": 298, "symmetry": "A", "relative_intensity": 56, "raman_active": true, "kinetic_energy": "O 83%"}, {"frequency_cm-1": 303, "symmetry": "A", "relative_intensity": 5, "raman_active": true, "kinetic_energy": "O 90%"}, {"frequency_cm-1": 316, "symmetry": "A", "relative_intensity": 29, "raman_active": true, "kinetic_energy": "O 94%"}, {"frequency_cm-1": 319, "symmetry": "A", "relative_intensity": 46, "raman_active": true, "kinetic_energy": "O 82%"}, {"frequency_cm-1": 326, "symmetry": "A", "relative_intensity": 4, "raman_active": true, "kinetic_energy": "O 96%"}, {"frequency_cm-1": 332, "symmetry": "A", "relative_intensity": 2, "raman_active": true, "kinetic_energy": "O 98%"}, {"frequency_cm-1": 350, "symmetry": "A", "relative_intensity": 0, "raman_active": true, "kinetic_energy": "O 98%"}, {"frequency_cm-1": 361, "symmetry": "A", "relative_intensity": 2, "raman_active": true, "kinetic_energy": "O 98%"}, {"frequency_cm-1": 367, "symmetry": "A", "relative_intensity": 0, "raman_active": true, "kinetic_energy": "O 97%"}, {"frequency_cm-1": 378, "symmetry": "A", "relative_intensity": 52, "raman_active": true, "kinetic_energy": "O 91%"}, {"frequency_cm-1": 386, "symmetry": "A", "relative_intensity": 2, "raman_active": true, "kinetic_energy": "O 98%"}, {"frequency_cm-1": 393, "symmetry": "A", "relative_intensity": 13, "raman_active": true, "kinetic_energy": "O 91%", "motion": "stretches Mo–O"}, {"frequency_cm-1": 410, "symmetry": "A", "relative_intensity": 6, "raman_active": true, "kinetic_energy": "O 93%"}, {"frequency_cm-1": 411, "symmetry": "A", "relative_intensity": 33, "raman_active": true, "kinetic_energy": "O 96%"}, {"frequency_cm-1": 442, "symmetry": "A", "relative_intensity": 0, "raman_active": true, "kinetic_energy": "O 98%"}, {"frequency_cm-1": 448, "symmetry": "A", "relative_intensity": 3, "raman_active": true, "kinetic_energy": "O 98%", "motion": "stretches Mo–O"}, {"frequency_cm-1": 451, "symmetry": "A", "relative_intensity": 9, "raman_active": true, "kinetic_energy": "O 95%", "motion": "stretches Mo–O"}, {"frequency_cm-1": 453, "symmetry": "A", "relative_intensity": 8, "raman_active": true, "kinetic_energy": "O 96%", "motion": "stretches Mo–O"}, {"frequency_cm-1": 465, "symmetry": "A", "relative_intensity": 11, "raman_active": true, "kinetic_energy": "O 94%", "motion": "stretches Mo–O"}, {"frequency_cm-1": 471, "symmetry": "A", "relative_intensity": 29, "raman_active": true, "kinetic_energy": "O 93%"}, {"frequency_cm-1": 482, "symmetry": "A", "relative_intensity": 0, "raman_active": true, "kinetic_energy": "O 96%", "motion": "stretches Mo–O"}, {"frequency_cm-1": 496, "symmetry": "A", "relative_intensity": 0, "raman_active": true, "kinetic_energy": "O 99%"}, {"frequency_cm-1": 532, "symmetry": "A", "relative_intensity": 0, "raman_active": true, "kinetic_energy": "O 99%"}, {"frequency_cm-1": 549, "symmetry": "A", "relative_intensity": 30, "raman_active": true, "kinetic_energy": "O 91%"}, {"frequency_cm-1": 576, "symmetry": "A", "relative_intensity": 0, "raman_active": true, "kinetic_energy": "O 95%"}, {"frequency_cm-1": 621, "symmetry": "A", "relative_intensity": 45, "raman_active": true, "kinetic_energy": "O 88%", "motion": "stretches Mo–O"}, {"frequency_cm-1": 630, "symmetry": "A", "relative_intensity": 11, "raman_active": true, "kinetic_energy": "O 97%", "motion": "stretches Mo–O"}, {"frequency_cm-1": 686, "symmetry": "A", "relative_intensity": 44, "raman_active": true, "kinetic_energy": "O 86%", "motion": "stretches Mo–O"}, {"frequency_cm-1": 704, "symmetry": "A", "relative_intensity": 7, "raman_active": true, "kinetic_energy": "O 95%", "motion": "stretches Mo–O"}, {"frequency_cm-1": 766, "symmetry": "A", "relative_intensity": 0, "raman_active": true, "kinetic_energy": "O 100%", "motion": "stretches Mo–O"}]}, "structure": {"cell": {"a": 5.845, "b": 6.864, "c": 7.565, "alpha": 106.05, "beta": 90.11, "gamma": 115.11}, "sites": [["Gd", "1a", 0, 0, 0], ["Gd", "1a", 0.0005, 0.9864, 0.4656], ["Gd", "1a", 0.3074, 0.6113, 0.1365], ["Gd", "1a", 0.6128, 0.2226, 0.2793], ["Gd", "1a", 0.6225, 0.2349, 0.8144], ["Mo", "1a", 0.0944, 0.6101, 0.6397], ["Mo", "1a", 0.5468, 0.6109, 0.6338], ["O", "1a", 0.2115, 0.9195, 0.2139], ["O", "1a", 0.214, 0.9248, 0.7174], ["O", "1a", 0.3116, 0.6107, 0.8372], ["O", "1a", 0.3201, 0.6096, 0.4409], ["O", "1a", 0.4036, 0.2975, 0.06], ["O", "1a", 0.4081, 0.2777, 0.5603], ["O", "1a", 0.7171, 0.9235, 0.2169], ["O", "1a", 0.7402, 0.9443, 0.7242], ["O", "1a", 0.8172, 0.6109, 0.8151], ["O", "1a", 0.8228, 0.6109, 0.4552], ["O", "1a", 0.8991, 0.2955, 0.5571], ["O", "1a", 0.9042, 0.3044, 0.0663]], "relaxed_in": "r²SCAN+U (U = 2.7 eV on Mo)", "starting_structure": "a guess, made by putting other elements into another crystal's structure, and relaxing or resizing it with learned potentials"}, "ground_state": {"method": "r²SCAN+U", "program": "dft", "energy_above_hull_meV_per_atom": 0, "magnetic_order": "ferrimagnetic", "kind_of_order_is_decided_in_this_method": false}, "notes_on_the_results": {"notes": ["The Born charges, as means over directions and each element's atoms, are 4.04 for Gd, 4.74 for Mo and −2.47 for O. A line's dipole needn't follow from the mean Born charges, since their principal values run from 3.21 to 4.91 for Gd, from 2.37 to 6.59 for Mo and from −4.18 to −0.97 for O.", "The remaining notes are on the crystal's structure and ground state.", "The crystal's structure is within 0.1 Å of space group C2.", "The crystal's relaxation began in space group C2/m with 19 atoms in the primitive cell, and didn't keep that symmetry.", "The magnetic order is undecided, since the lowest states are too close to rank with confidence.", "Against the structure on which the magnetic orders were first compared, the lowest one's relaxation strains the crystal by up to 3.3% and shifts atoms by up to 0.13 Å.", "A U works against bonds between atoms of Mo or W, and favours moments in their place. In this crystal, atoms of Mo or W have moments, and their polyhedra share edges or faces. Not all such neighbours really bond. But if these do, their moments, their couplings and the gap may be false, and a form with shorter bonds may be more stable. An oxide may also seem much more stable than it is: of 36 with such moments, the U lowered the energy above the hull in 28, and by over 100 meV per atom in 11."]}, "run_times": {"this_property": ["r²SCAN+U finite-difference Γ-point phonons with their ground state (19 atoms, 60 k-points, spin-polarised): 33 min on 16 vCPUs (AMD EPYC).", "r²SCAN+U single point with Berry-phase polarisation, 115 runs (19 atoms, 100 k-points, spin-polarised): 33 to 96 s each on 16 vCPUs, summing to 94 min.", "HSE06 single point (19 atoms, 18 k-points, spin-polarised): 5.7 min on 16 vCPUs (AMD EPYC).", "HSE06 DFPT permittivity and Born charges with their ground state (19 atoms, 18 k-points, further k-points of its own for the field's response, spin-polarised): 8.6 min on 32 vCPUs (AMD EPYC).", "Together these used 40 vCPU-hours."]}}